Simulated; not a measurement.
{"formula": "Cd4TeSe3", "space_group": "Pmm2", "property": "surface energy and band edges", "of": {"face": "(0 1 0)", "terminations": ["CdTe, with CdSe at 2.28 Å beneath it as cut", "CdSe, with CdSe at 2.11 Å and CdSe at 4.22 Å beneath it as cut"]}, "method": {"name": "r²SCAN+rVV10 on a slab, with HSE06 for the band edges that are marked so", "program": "dft", "known_error": "In our tests on ten faces, ionisation energies were on average 0.4 eV off in HSE06 and 0.8 in r²SCAN, and up to 1.1 and 1.7 too low (MgO), and seven faces' affinities 0.3 and 0.4 eV off on average, and up to 0.9 and 1.2; the surface energy is untested."}, "notes": ["The cut breaks 3.7 Cd–Se (2.65 Å) and 3.7 Cd–Te (2.80 Å) bonds per nm², for the two new faces together.", "The slab's two sides differ, so its energy and stress are their means, and any pair of numbers is in the order of the terminations.", "The slab is bare and stoichiometric. A learned potential (PET-OMat) chose its cut and starting positions, from which r²SCAN+rVV10 relaxed it, with its middle held. A reconstruction may have been missed.", "The remaining notes are on the crystal's structure and ground state.", "Without spin–orbit coupling, a narrow gap in r²SCAN+rVV10 of a compound of Sb, Te, Hg or Tl can be too wide as well as too narrow.", "With spin–orbit coupling a gap in r²SCAN+rVV10 is usually too narrow, so it needn't be nearer the real one than the gap without."], "values": {"mean_surface_energy_J_per_m2": 0.42, "ionisation_energy_eV": [5.64, 5.68], "electron_affinity_eV": [4.8, 4.85], "ionisation_energy_hse06_eV": [5.89, 5.92], "electron_affinity_hse06_eV": [4.61, 4.64], "mean_tensile_surface_stress_averaged_over_directions_N_per_m": 0.4, "outer_atoms_move_out_from_slab_middle_A": [{"Cd": -0.64, "Te": 0.3}, {"Cd": -0.48, "Se": 0.17}]}, "structure": {"cell": {"a": 4.391, "b": 8.786, "c": 6.187}, "sites": [["Cd", "1a", 0, 0, 0], ["Cd", "1b", 0, 0.5, 0.038], ["Cd", "2h", 0.5, 0.2616, 0.5377], ["Te", "1c", 0.5, 0, 0.2792], ["Se", "1d", 0.5, 0.5, 0.278], ["Se", "2g", 0, 0.2585, 0.7789]], "relaxed_in": "r²SCAN+rVV10", "starting_structure": "a calculated one from the Materials Project", "slab": {"atoms": 24, "thickness_A": 26.4, "surface_cell": {"a": 4.39, "b": 6.19, "gamma": 90.0}}}, "ground_state": {"method": "r²SCAN+rVV10", "program": "dft", "energy_above_hull_meV_per_atom": 8, "magnetic_order": "none"}, "notes_on_the_results": {"notes": ["The values leave out spin–orbit coupling, which takes the crystal's gap from 0.83 to 0.71 eV, and can move both band edges.", "Another cut of this face gives 0.46 J/m², as the mean of its two sides."]}, "run_times": {"this_property": ["The learned potential PET-OMat, first guess at the structure, which DFT may not use (8 atoms): 12 s on 4 vCPUs (AMD EPYC).", "The learned potential PET-OMat, screening and relaxations of candidate slabs, 3 runs (at most 128 atoms): from 29 s (1 face) to 3.6 min (13 faces) on 16 vCPUs, summing to 5.3 min.", "r²SCAN+rVV10 single point, 11 runs (cell with vacuum): from 19 s (16 atoms, 35 k-points) to 2.1 min (24 atoms, 35 k-points) on 16 vCPUs, summing to 11 min.", "r²SCAN+rVV10 single point, 8 runs: from 16 s (8 atoms, 140 k-points) to 73 s (24 atoms, 20 k-points, cell with vacuum) on 4 vCPUs, summing to 4.8 min.", "r²SCAN+rVV10 relaxation in a fixed cell, 2 runs (cell with vacuum): 99 s (24 atoms, 12 k-points, 4 steps) and 2.6 min (16 atoms, 24 k-points, 5 steps) on 4 vCPUs (Intel Xeon).", "r²SCAN+rVV10 relaxation in a fixed cell, 6 runs (cell with vacuum): from 29 s (16 atoms, 24 k-points, 4 steps) to 84 s (64 atoms, 9 k-points, 5 steps) on 16 vCPUs (AMD EPYC), summing to 5.6 min.", "r²SCAN+rVV10 single point with band energies, 4 runs (cell with vacuum): from 54 s (24 atoms, 35 k-points, bands at 26 k-points) to 3.1 min (64 atoms, 16 k-points, bands at 16 k-points) on 16 vCPUs (AMD EPYC), summing to 6.8 min.", "r²SCAN+rVV10 single point with band energies, 2 runs (8 atoms, bands at 1 k-point): 11 s (90 k-points) and 15 s (108 k-points) on 4 vCPUs (AMD EPYC).", "HSE06 single point with band energies (8 atoms, 90 k-points, bands at 1 k-point): 48 s on 16 vCPUs (Intel Xeon).", "HSE06 single point, 3 runs (cell with vacuum): from 3.1 min (16 atoms, 12 k-points) to 7.6 min (24 atoms, 6 k-points) on 16 vCPUs (AMD EPYC), summing to 15 min.", "HSE06 single point (48 atoms, 4 k-points, cell with vacuum): 29 min on 32 vCPUs (AMD EPYC).", "Together these used 28 vCPU-hours.", "These runs were for 4 cuts of its faces together."]}}